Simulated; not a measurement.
{"material": "amorphous La₄₉Hf₃₁Al₂₀ oxide", "family": "amorphous high-κ oxides", "design": {"base": "La", "second": "Al", "second_percent": 20, "third": "Hf", "third_percent": 31, "fourth": null, "fourth_percent": 0, "nitrogen": 0}, "nominal_atomic_percent": {"Al": 7.53, "Hf": 11.68, "La": 18.46, "O": 62.34}, "method": "One cell of this glass, which learned potentials quenched from the melt and DFT then relaxed. One cell's values scatter about the glass's. Springs kept the hot anions from pairing. So fast a quench leaves more disorder than a real glass has, and the composition may really crystallise or unmix. VASP then calculated the cells in r²SCAN+rVV10 at one k-point, without spin. A cell counts as relaxed if no force is over 0.15 eV/Å. A learned potential proposes how the ions follow a strain or a field, and directions in which it slides are pinned. That can leave one cell's modulus a fifth too high. The moduli are Voigt's averages, an upper bound. Neighbours are counted within 1.32 times the cation's usual distance to its three nearest anions, and their means are over the cations. The mean bond length averages each kind of bond's median. The formation energy is from the elements' crystals and molecules, whose runs had their own cutoff and k-meshes, with no correction. The electrons' responses are plain r²SCAN's. The spectrum is of independent electrons on a finer mesh, with the empty bands raised by HSE06's shift. Tauc's line is fitted where α is 30,000 to 200,000 per cm, and no gap is given where it ends well below the cells' lowest transitions. The index is at 633 nm, from ε∞ in a finite field, with that spectrum's dispersion.", "check_against_measurements": {"summary": "Against measurements on dense films and bulk glasses of oxides and oxynitrides, this method's mean error, and its root-mean-square error in a change, were: density 1% low and 5% (45 cases); Young's modulus 18% low and 21% (29 cases); index 1% high and 3% (34 cases); dielectric constant κ 3% low and 37% (76 cases); Tauc gap 13% low and 23% (31 cases, and 1 with no value). Over amorphous materials of all sorts, they were 1% high and 2% for 50 bond lengths, and 1% high and 13% for 53 coordination numbers. No formation energy or thermal conductivity was compared.", "properties": {"density": {"bar": "met", "least_change_taken_as_resolved": "12%"}, "Young's modulus": {"bar": "missed, with an error in a change of 21% (23% among films), against a bar of 11% and 64% for predicting no change", "least_change_taken_as_resolved": "26%"}, "refractive index": {"bar": "missed, with an error in a change of 4.1% among films, against a bar of 3.5% and 19% for predicting no change", "least_change_taken_as_resolved": "7%"}, "dielectric constant κ": {"bar": "missed, with an error in a change of 37% (45% among films), against a bar of 15% and 90% for predicting no change", "least_change_taken_as_resolved": "57%"}, "Tauc gap": {"bar": "missed, with an error in a change of 23%, against a bar of 9% and 39% for predicting no change", "least_change_taken_as_resolved": "26%"}, "mean bond length": {"bar": "missed, with an error in a change of 2.7% among films, against a bar of 2% and 22% for predicting no change", "least_change_taken_as_resolved": "4%"}, "mean coordination number": {"bar": "missed, with an error in a change of 13% (15% among films), against a bar of 10% and 69% for predicting no change", "least_change_taken_as_resolved": "17%"}}}, "known_limit": "In the comparison with measurements, five of nine films with much La or Zr had a calculated κ of 1.6 to 1.8 times the measured one, though two of LaLuO₃ had a third too little. So a rise in κ that comes from adding either may not be real.", "atoms_in_the_cell": {"Al": 8, "Hf": 12, "La": 18, "O": 63}, "density_g_per_cm3": 6.699, "youngs_modulus_gpa": 93.146, "mean_coordination": 6.132, "mean_bond_length_angstrom": 2.266, "formation_energy_ev_per_atom": -3.653, "static_dielectric_constant": 19.924, "refractive_index": 1.996, "tauc_gap_ev": 5.562, "bulk_modulus_gpa": 82.238, "shear_modulus_gpa": 35.519, "electronic_dielectric_constant": 3.876, "hse06_gap_between_levels_at_gamma_ev": 5.436, "failures": [], "structure_from_the_learned_potential": {"cubic_cell_side_angstrom": 11.375, "positions_angstrom": {"Al": [[9.879, 3.324, 8.53], [1.752, 1.693, 0.139], [4.474, 8.083, 6.941], [0.611, 9.564, 7.497], [6.571, 8.253, 2.224], [1.254, 5.484, 4.662], [2.606, 4.505, 1.99], [4.958, 1.233, 0.928]], "Hf": [[5.916, 1.334, 6.848], [8.983, 5.594, 2.534], [9.066, 7.449, 11.148], [3.289, 7.333, 1.033], [7.085, 7.014, 4.98], [7.203, 10.471, 0.232], [3.374, 10.772, 6.522], [3.719, 5.991, 9.705], [2.002, 8.338, 4.783], [0.056, 2.849, 2.952], [0.423, 7.578, 1.986], [0.713, 8.168, 10.071]], "La": [[6.595, 11.177, 3.734], [5.846, 5.001, 1.397], [0.235, 4.581, 10.999], [7.029, 5.42, 8.456], [8.152, 9.562, 8.093], [4.31, 5.031, 6.156], [10.367, 6.189, 7.144], [2.349, 10.6, 2.257], [8.252, 3.568, 5.147], [10.894, 0.523, 5.678], [4.588, 2.705, 9.681], [9.781, 8.662, 4.41], [10.131, 11.042, 1.772], [3.418, 2.139, 4.024], [1.448, 3.132, 7.586], [8.263, 2.495, 0.672], [4.422, 10.138, 9.739], [10.949, 0.3, 9.654]], "O": [[7.74, 0.453, 1.827], [5.879, 9.883, 1.784], [3.39, 1.122, 0.107], [4.601, 0.784, 2.557], [2.81, 8.7, 6.683], [8.591, 7.016, 9.26], [9.526, 3.053, 10.203], [1.407, 9.874, 9.169], [3.919, 7.9, 10.538], [6.575, 2.068, 5.084], [3.261, 4.358, 8.561], [6.626, 5.274, 5.977], [3.596, 5.32, 0.416], [1.732, 6.043, 1.734], [10.284, 9.071, 10.525], [8.908, 0.061, 10.923], [5.123, 7.317, 1.68], [7.88, 3.882, 2.691], [1.216, 1.191, 3.445], [10.37, 2.589, 4.59], [4.251, 0.738, 8.106], [2.757, 10.255, 4.585], [8.318, 7.88, 6.362], [8.317, 5.69, 0.549], [10.997, 6.815, 0.08], [1.264, 2.293, 9.948], [1.634, 8.611, 0.545], [3.273, 3.023, 6.074], [10.657, 4.592, 2.067], [0.345, 9.165, 5.718], [10.287, 1.906, 1.632], [0.545, 4.852, 6.107], [1.678, 3.144, 1.201], [4.691, 0.411, 5.444], [9.021, 5.904, 4.611], [5.53, 4.985, 10.101], [10.636, 1.949, 7.731], [8.821, 4.248, 7.483], [6.041, 3.043, 7.935], [0.814, 0.253, 0.541], [11.177, 4.55, 8.695], [4.961, 9.645, 7.521], [2.64, 8.251, 2.817], [1.515, 11.357, 6.946], [5.223, 7.522, 5.49], [7.399, 0.138, 7.161], [0.256, 9.467, 2.815], [4.688, 6.698, 8.007], [10.379, 10.448, 7.678], [9.411, 10.903, 4.131], [6.692, 9.535, 9.871], [0.156, 7.894, 8.109], [0.447, 6.978, 4.045], [1.738, 6.357, 9.98], [5.74, 2.759, 0.531], [7.837, 8.597, 0.9], [7.267, 8.849, 3.858], [4.121, 4.096, 2.819], [7.076, 6.545, 2.952], [5.742, 0.341, 10.979], [2.682, 6.393, 5.178], [9.791, 7.516, 2.247], [1.625, 4.133, 3.592]]}}, "structure_relaxed_by_dft": {"cubic_cell_side_angstrom": 11.329, "positions_angstrom": {"Al": [[9.866, 3.321, 8.517], [1.767, 1.629, 0.167], [4.487, 8.016, 6.898], [0.61, 9.531, 7.47], [6.52, 8.224, 2.143], [1.242, 5.41, 4.683], [2.599, 4.47, 1.991], [4.976, 1.136, 0.946]], "Hf": [[5.687, 1.546, 6.727], [8.96, 5.558, 2.522], [9.074, 7.433, 11.11], [3.275, 7.253, 1.006], [7.046, 7.033, 4.929], [7.161, 10.434, 0.146], [3.377, 10.698, 6.461], [3.751, 5.961, 9.655], [2.033, 8.218, 4.793], [0.045, 2.782, 2.973], [0.454, 7.535, 1.984], [0.748, 8.171, 10.081]], "La": [[6.583, 11.08, 3.719], [5.835, 4.951, 1.409], [0.311, 4.556, 10.986], [7.034, 5.442, 8.503], [7.91, 9.785, 7.807], [4.407, 4.889, 6.089], [10.327, 6.21, 7.157], [2.383, 10.522, 2.266], [8.117, 3.599, 5.167], [10.824, 0.53, 5.616], [4.556, 2.689, 9.723], [9.783, 8.588, 4.398], [10.08, 10.871, 1.688], [3.493, 2.187, 3.995], [1.457, 3.115, 7.572], [8.282, 2.475, 0.695], [4.342, 10.089, 9.691], [10.904, 0.31, 9.608]], "O": [[7.654, 0.427, 1.777], [5.771, 9.831, 1.65], [3.377, 0.969, 0.184], [4.615, 0.737, 2.586], [2.827, 8.644, 6.708], [8.673, 6.992, 9.212], [9.56, 3.002, 10.192], [1.439, 9.871, 9.145], [3.964, 7.885, 10.488], [5.934, 2.747, 5.121], [3.235, 4.332, 8.579], [6.686, 5.368, 6.053], [3.568, 5.226, 0.415], [1.696, 5.968, 1.702], [10.342, 9.107, 10.73], [8.841, 0.097, 10.812], [5.11, 7.25, 1.638], [7.84, 3.86, 2.727], [1.209, 1.166, 3.53], [10.24, 2.573, 4.577], [4.215, 0.734, 8.036], [2.793, 10.115, 4.567], [8.237, 7.994, 6.285], [8.297, 5.676, 0.54], [10.989, 6.774, 0.072], [1.349, 2.261, 9.922], [1.702, 8.606, 0.569], [3.292, 2.862, 6.15], [10.598, 4.508, 2.028], [0.355, 9.013, 5.727], [10.238, 1.802, 1.673], [0.482, 4.791, 6.1], [1.712, 3.063, 1.238], [4.69, 0.39, 5.344], [8.975, 5.902, 4.598], [5.532, 4.988, 10.137], [10.607, 1.937, 7.714], [8.784, 4.222, 7.483], [5.964, 3.118, 7.992], [0.793, 0.22, 0.553], [11.143, 4.566, 8.703], [5.036, 9.592, 7.431], [2.628, 8.123, 2.813], [1.486, 11.226, 6.876], [5.164, 7.487, 5.397], [7.323, 0.458, 6.63], [0.283, 9.412, 2.832], [4.722, 6.636, 7.959], [10.28, 10.375, 7.643], [9.343, 10.812, 4.108], [6.692, 9.536, 9.714], [0.179, 7.876, 8.147], [0.461, 6.896, 4.026], [1.802, 6.386, 10.029], [5.707, 2.697, 0.587], [7.809, 8.59, 0.865], [7.176, 8.842, 3.768], [4.109, 4.189, 2.872], [7.068, 6.532, 2.916], [5.707, 0.356, 10.847], [2.674, 6.284, 5.241], [9.764, 7.48, 2.226], [1.61, 4.086, 3.591]]}}, "run_times": ["melt and quench on the learned potential PET-MAD-S 1.6 (with VASP's single points, to correct its pressure), 6 runs (98 to 101 atoms): 6,155 to 6,948 s each on 4 vCPUs (AMD EPYC).", "r²SCAN+rVV10 relaxation in VASP, 6 runs (98 to 101 atoms): 419 to 3,150 s each on 16 vCPUs (AMD EPYC, Intel Xeon).", "r²SCAN response to a field in VASP, 4 runs (98 to 101 atoms): 2,675 to 4,032 s each on 16 vCPUs (AMD EPYC, Intel Xeon).", "r²SCAN+rVV10 force constants in VASP, 4 runs (98 to 101 atoms): 1,443 to 2,608 s each on 16 vCPUs (AMD EPYC, Intel Xeon).", "r²SCAN+rVV10 elastic constants in VASP, 6 runs (98 to 101 atoms): 1,649 to 4,802 s each on 16 vCPUs (AMD EPYC, Intel Xeon).", "HSE06 levels in VASP, 4 runs (98 to 101 atoms): 333 to 574 s each on 16 vCPUs (AMD EPYC, Intel Xeon).", "r²SCAN optical spectrum in VASP, 4 runs (98 to 101 atoms): 905 to 1,526 s each on 16 vCPUs (AMD EPYC, Intel Xeon)."]}